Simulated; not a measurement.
{"step": "CH2CO* → CH2* + CO*", "face": "Pt(111)", "about": "Part of a network of reactions for the thermal atomic layer deposition of Pt on itself. The slab was cut from the crystal at rev-vdW-DF2's lattice (a = 3.954 Å), and is 6.8 Å thick, with its lowest 50% of atoms held. In rev-vdW-DF2's tests of this slab with Cl, CO and an adatom, a finer k-mesh than the energies' moved an energy of adsorption by up to 0.02 eV (1.5%), a wider cell (where the site was the same) by 0.03 eV (1.7%), and more held layers by 0.04 eV (2.7%), where the percentages are of those energies' mean size.", "method": "Plane-wave PAW DFT in our DFT code. rev-vdW-DF2 made the structures and vibrations, from starts that learned potentials proposed, and r²SCAN+rVV10, optB88-vdW and RPBE are single points on those structures. optB88-vdW is close kin to rev-vdW-DF2, so their agreement shows little, and RPBE has no dispersion, so it binds large fragments too weakly. A star marks what is adsorbed. Each fragment is alone in its cell on a clean face, where a film that grows is crowded and rough. Energies are electronic, with no zero-point energy unless they say so. The slab is Pt76, with its lowest 38 atoms held, in a cell of 1.29 nm² by 22.5 Å, with a dipole correction. Its k-mesh is 2×2 shifted for structures and 3×3 shifted for energies, which are extrapolated from a Gaussian smearing of 0.2 eV. Each energy had a search for lower electronic states. rev-vdW-DF2's also tested for a magnet, and the other methods have spin only where it found one. Wavenumbers are with the slab held still, so by the reduced mass the stretch of a bond to one of its atoms is too low, by up to about half where that atom is much the lighter. Reactants and products are each at their lowest found, and apart, from runs that aren't among those timed here. Free molecules and solids were relaxed in rev-vdW-DF2 too, in cells and meshes of their own, and each method has one cutoff for them and the slab. Atoms count as bonded within 1.22 times the sum of their covalent radii plus 0.1 Å, and hollows of different stacking aren't told apart.", "search": "The learned potential PET-MAD began 18 scans and 40 guesses with the bonds half made, and refined the lowest, which it also tried at 24 other places. Another learned potential climbed from 32 copies of the lowest tops. DFT tried 3 of the lowest paths, and a lower one may exist. Moves between sites and conformers are taken to be faster than the step. One calculator jumped between all these structures, which is the likely cause of any warning on its trajectory's energy.", "known_errors": ["Against 15 barriers of small molecules on Ru, Rh, Ir and NiAl, derived from measurements (three are those of functionals that match molecular beams, one of them RPBE), the mean absolute error was 0.41 eV (46% of the mean size) in rev-vdW-DF2, 0.50 (55%) in r²SCAN+rVV10, 0.35 (39%) in optB88-vdW and 0.16 (18%) in RPBE. On average rev-vdW-DF2 put the 7 from the gas 0.56 eV (77%) too low, the 5 splittings on the surface 0.29 eV (31%) too low and the 3 recombinations 0.28 eV (22%) too high. In rev-vdW-DF2, 29 differences between them of over 0.2 eV (0.87 on average) were 58% off, and 86% had the right sign. So rev-vdW-DF2 missed our pass mark (0.2 eV and 25%, with differences under 50% off and 85% right in sign). RPBE met it. Trends between faces are barely tested. No measured case had a halogen, a precursor or a large ligand, or was on Mo or a silicide.", "A random 162 steps were searched again on PET-MAD alone, about three times as hard and from another seed. In rev-vdW-DF2 its top was over 0.1 eV lower (about 14% of a typical barrier) in 24, and that much higher in 11. Only 10 of the lower ones were converged saddles that lead to the products, and those were at most 0.5 eV lower.", "As a test of the program alone, VASP made r²SCAN+rVV10 single points on the same structures for 1099 steps of smaller fragments without spin. Its barriers differed from our DFT code's by a mean 0.004 eV (0.6% of their mean size), and by at most 0.03."], "outcome": "The top is a saddle that was converged on DFT's forces, with a negative curvature along its mode. DFT relaxations from its two sides gave the structures before and after it. Those could stop at 0.05 eV/Å, so either may be a shelf and no true minimum.", "top_above_the_reactants_eV": {"rev-vdW-DF2": 0.98, "r²SCAN+rVV10": 0.96, "optB88-vdW": 0.99, "RPBE": 0.99, "range": "0.03 eV, 3% of their mean size (0.03 eV without RPBE)"}, "top_above_the_free_molecule_eV": {"rev-vdW-DF2": -0.87, "r²SCAN+rVV10": -1.15, "optB88-vdW": -0.84, "RPBE": -0.1, "range": "1.05 eV, 142% of their mean size (0.31 eV without RPBE)", "signs": "agree"}, "reaction_energy_eV": {"rev-vdW-DF2": -0.44, "r²SCAN+rVV10": -0.57, "optB88-vdW": -0.38, "RPBE": -0.35, "range": "0.22 eV, 51% of their mean size (0.19 eV without RPBE)", "signs": "agree"}, "rates": {"about": "By transition-state theory, at kT/h over the highest in free energy of the top and the two sides, with no tunnelling, diffusion or count of equivalent paths. Where two fragments meet, a constant is per site, and is to be multiplied by both coverages. The adsorbate's atoms vibrate harmonically on a rigid slab, with imaginary modes and those under 50 cm⁻¹ raised to that, which understates the entropy of what is loosely bound.", "°C": [200, 300, 400], "forward": {"rev-vdW-DF2_zero_point_change_to_the_top_eV": -0.08, "rev-vdW-DF2_prefactor_over_the_top_at_300_°C_per_s": "2.6e+13", "log10_rate_constant_per_s": {"rev-vdW-DF2": [3.7, 5.5, 6.7], "r²SCAN+rVV10": [3.9, 5.6, 6.9], "optB88-vdW": [3.6, 5.4, 6.7], "RPBE": [3.6, 5.4, 6.6], "range": [0.3, 0.2, 0.3], "range_without_RPBE": [0.3, 0.2, 0.2]}}, "backward": {"rev-vdW-DF2_zero_point_change_to_the_top_eV": -0.01, "rev-vdW-DF2_prefactor_over_the_top_at_300_°C_per_s": "3.4e+13", "log10_rate_constant_per_s": {"rev-vdW-DF2": [-1.6, 1.1, 3.0], "r²SCAN+rVV10": [-2.7, 0.2, 2.2], "optB88-vdW": [-0.9, 1.6, 3.4], "RPBE": [-0.7, 1.8, 3.6], "range": [2.0, 1.6, 1.4], "range_without_RPBE": [1.8, 1.4, 1.2]}}, "from_the_gas": {"about": "Of an ideal gas that is trapped at every collision, and then either leaves or takes this step, on 15 sites a nm².", "collisions_per_site_and_s_at_10_Pa": [12000.0, 11000.0, 10000.0], "log10_chance_per_collision": {"rev-vdW-DF2": [0.0, 0.0, 0.0], "r²SCAN+rVV10": [0.0, 0.0, 0.0], "optB88-vdW": [0.0, 0.0, 0.0], "RPBE": [-3.0, -3.1, -3.1], "range": [3.0, 3.1, 3.1], "range_without_RPBE": [0.0, 0.0, 0.0]}}}, "in_rev-vdW-DF2": {"apart": {"CH2CO*": "C to 1 Pt (×2)", "CH2*": "C to 2 Pt", "CO*": "C to 3 Pt"}, "along_the_path": {"before": {"eV_against_the_top_on_the_structures_mesh": -0.97, "parting_C1–C4_Å": 1.5, "bonded": "C to 1 Pt (×2)"}, "top": {"eV_against_the_top_on_the_structures_mesh": 0.0, "parting_C1–C4_Å": 2.15, "bonded": "C to 1 Pt (×2)"}, "after": {"eV_against_the_top_on_the_structures_mesh": -1.25, "parting_C1–C4_Å": 4.34, "bonded": "C to 2 Pt; C to 1 Pt"}}, "at_the_top": {"bonds_to_the_slab_Å": {"C1–Pt(s)": [1.93], "C4–Pt(s)": [1.89]}, "own_bonds_Å": {"C1–H2": 1.1, "C1–H3": 1.1, "C4–O5": 1.16}, "bader_charge_e": -0.03, "bader_charges_e": {"C1": -0.13, "H2": 0.08, "H3": 0.08, "C4": 1.0, "O5": -1.07}, "work_function_eV": {"clean": 5.95, "with_it": 5.67}, "d_band_centre_of_the_bonded_atoms_when_clean_eV": -2.18, "largest_move_of_a_slab_atom_Å": 0.22, "wavenumbers_cm-1": "469i 46 81 152 246 376 431 601 624 780 861 1299 1929 2978 3096", "structure_Å": "C1 0.00 0.00 2.01; H2 0.37 0.86 2.58; H3 -0.41 -0.84 2.58; C4 1.97 -0.87 2.09; O5 2.34 -1.05 3.17; Pt(s) -0.57 0.28 0.18; Pt(s) 2.10 -0.88 0.20"}}, "notes": ["No barrier was sought between the gas and its adsorbed state."], "run_times": ["a search for a fragment's poses with the learned potential PET-MAD (81 atoms): 459 s on 16 vCPUs (Intel Xeon).", "a search for a step's saddles with the learned potential PET-MAD (81 atoms): 600 s on 16 vCPUs (AMD EPYC).", "rev-vdW-DF2 search for a saddle and its ends in our DFT code, with the learned potential PET-MAD choosing the steps, 2 runs (81 atoms): 926 to 1,084 s each on 16 vCPUs (AMD EPYC, Intel Xeon).", "rev-vdW-DF2 relaxation of a slab in our DFT code (76 atoms): 85 s on 16 vCPUs (Intel Xeon).", "rev-vdW-DF2 single point on a slab in our DFT code, with a search for lower electronic states, 3 runs (76 to 81 atoms): 46 to 554 s each on 16 vCPUs (AMD EPYC, Intel Xeon).", "r²SCAN+rVV10 single point on a slab in our DFT code, with a search for lower electronic states, 2 runs (76 to 81 atoms): 208 to 239 s each on 16 vCPUs (AMD EPYC, Intel Xeon).", "optB88-vdW single point on a slab in our DFT code, with a search for lower electronic states, 2 runs (76 to 81 atoms): 71 to 85 s each on 16 vCPUs (AMD EPYC).", "RPBE single point on a slab in our DFT code, with a search for lower electronic states, 2 runs (76 to 81 atoms): 59 to 78 s each on 16 vCPUs (AMD EPYC).", "searches for saddles and their ends with a learned potential, and not DFT (81 atoms): 14 s on one shared H100.", "rev-vdW-DF2 force constants of an adsorbate by finite differences in our DFT code (81 atoms): 616 s on 16 vCPUs (AMD EPYC)."]}